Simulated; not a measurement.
{"formula": "FrAuSe2", "space_group": "P4/mbm", "property": "electric field gradients and quadrupole couplings", "method": {"name": "r²SCAN+rVV10", "program": "dft", "known_error": "These runs use's own PAW data, which differ from the ground state's."}, "notes": ["The gradients are for atoms at rest. Vzz is the tensor's principal value of largest size. A coupling is the size of eQVzz/h, for the isotope's tabulated quadrupole moment Q (Stone, IAEA, INDC(NDS)-0833, 2021).", "Spin–orbit coupling is left out, which can move the gradients at and beside Au. In our tests it moved some heavy elements' by next to nothing, and Bi's in Bi₂Se₃ by over half.", "We haven't compared a gradient at Fr with measurement, so the known error doesn't cover it.", "The remaining notes are on the crystal's structure and ground state.", "Nearly all the compounds of Fr from which the hull is built are copies of like elements' compounds, so a missing competing phase is likelier than usual."], "caution": "The crystal's structure or ground state is in some doubt; see the notes after the results.", "structure": {"cell": {"a": 8.35, "c": 3.773}, "sites": [["Fr", "2a", 0, 0, 0], ["Au", "2d", 0, 0.5, 0], ["Se", "4h", 0.1381, 0.6381, 0.5]], "relaxed_in": "r²SCAN+rVV10", "starting_structure": "a guess, made by putting other elements into another crystal's structure, with its cell estimated from like compounds, by learned potentials and a fit to DFT's volumes"}, "values": {"sites": {"Fr": {"Vzz_1e21_V_per_m2": 13.9, "asymmetry": 0.0}, "Au": {"Vzz_1e21_V_per_m2": 19.7, "asymmetry": 0.53, "Vzz_axis": "at right angles to c", "isotope": "197Au", "quadrupole_coupling_size_MHz": 261, "highest_NQR_line_MHz": 136}, "Se": {"Vzz_1e21_V_per_m2": -39.6, "asymmetry": 0.11}}}, "ground_state": {"method": "r²SCAN+rVV10", "program": "dft", "energy_above_hull_meV_per_atom": 0, "magnetic_order": "none"}, "notes_on_the_results": {"notes": ["By Löwdin's projections in the DFT code, Au's d orbitals hold 9.46 electrons, and dxy + dx²−y² − (dxz + dyz)/2 − dz² is −0.40, with z along the axis of Vzz. These counts move charge from anions to cations, so they compare only between sites with like neighbours, and to about 0.03 electron. A positive imbalance makes Vzz more positive, but uneven p orbitals, which aren't counted, often outweigh it.", "The gradient at Au is less sure than the known error says. Those of linear gold(I) were 11 to 38% too small, and those of square-planar gold(III) up to 1.9 mm/s off, most of all where the measured one is near zero.", "The remaining notes are on the crystal's structure and ground state.", "At its size, the gap in r²SCAN+rVV10 is typically 20 to 40% too narrow, by our tests, and can be under half the real one."]}, "run_times": {"this_property": ["r²SCAN+rVV10 single point with electric field gradients (8 atoms, 160 k-points): 12 s on 4 vCPUs (Intel Xeon).", "r²SCAN+rVV10 single point (8 atoms, 160 k-points): 39 s on 4 vCPUs (Intel Xeon).", "Together these used 3.4 vCPU-minutes."]}}